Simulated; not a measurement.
{"series": "Ions by the loss of X from WCl4X2, in the gas", "what_changes": "the ligand X", "about": "These values are gathered from the members' own records, and the series may have further members that aren't given here. A pair of members is compared in the methods that have both. The methods disagree on it if two put it in opposite orders, each by more than any stated margin, and it's otherwise too close to tell if one is within that margin. Signs are counted likewise. A percentage is null where the mean size is within the margin. Agreement between methods doesn't show that they're right.", "quantities": [{"quantity": "the threshold at 0 K of dissociative attachment, with the electron on what is lost, in eV", "methods_and_checks": ["A threshold is the least energy that an electron has to bring for the parts at rest, with no barrier or resonance calculated, and a negative one means that the step gives out energy. Single points in PySCF, in a triple-zeta basis with diffuse functions (quadruple zeta for CCSD(T)), on ωB97X-D3(BJ) structures, with a shared spin–orbit shift and, unless the value is vertical, zero-point energy. A member may never have been made. Each ion has the lowest form that any start reached. Other isomers weren't searched for, and may lie lower. Thresholds of attachment aren't checked against measurements."], "members": [{"member": "e⁻ + WH2Cl4 → WHCl4 + H⁻ (X = H)", "ωB97M-V": 1.11, "PBE0-D3(BJ)": 1.33, "r²SCAN-D4": 1.37, "B2GP-PLYP-D3(BJ)": 1.47, "CCSD(T)": 1.3}, {"member": "e⁻ + WF2Cl4 → WFCl4 + F⁻ (X = F)", "ωB97M-V": 0.42, "PBE0-D3(BJ)": 0.64, "r²SCAN-D4": 1.02, "B2GP-PLYP-D3(BJ)": 0.65, "CCSD(T)": 0.55}, {"member": "e⁻ + WCl4(OiPr)2 → WCl4(OiPr) + OiPr⁻ (X = OiPr, isopropoxo)", "ωB97M-V": 1.07, "PBE0-D3(BJ)": 1.3, "r²SCAN-D4": 1.5, "B2GP-PLYP-D3(BJ)": 1.57}], "agreement": {"margin": 0.05, "all methods": {"on_each_member's_sign": {"agree": 3, "disagree": 0}, "on_each_pair's_order": {"agree": 2, "disagree": 0, "too_close_to_tell": 1}}, "PBE0-D3(BJ) against ωB97M-V": {"on_each_member's_sign": {"agree": 3, "disagree": 0}, "on_each_pair's_order": {"agree": 2, "disagree": 0, "too_close_to_tell": 1}, "mean_difference": 0.223, "mean_absolute_difference_as_percent_of_the_mean_size": 25.8, "mean_absolute_difference_in_changes_between_members_as_percent_of_their_mean_size": 1.4}, "r²SCAN-D4 against ωB97M-V": {"on_each_member's_sign": {"agree": 3, "disagree": 0}, "on_each_pair's_order": {"agree": 2, "disagree": 0, "too_close_to_tell": 1}, "mean_difference": 0.43, "mean_absolute_difference_as_percent_of_the_mean_size": 49.6, "mean_absolute_difference_in_changes_between_members_as_percent_of_their_mean_size": 49.3}, "B2GP-PLYP-D3(BJ) against ωB97M-V": {"on_each_member's_sign": {"agree": 3, "disagree": 0}, "on_each_pair's_order": {"agree": 2, "disagree": 0, "too_close_to_tell": 1}, "mean_difference": 0.363, "mean_absolute_difference_as_percent_of_the_mean_size": 41.9, "mean_absolute_difference_in_changes_between_members_as_percent_of_their_mean_size": 39.1}, "CCSD(T) against ωB97M-V": {"on_each_member's_sign": {"agree": 2, "disagree": 0}, "on_each_pair's_order": {"agree": 1, "disagree": 0}, "mean_difference": 0.16, "mean_absolute_difference_as_percent_of_the_mean_size": 20.9, "mean_absolute_difference_in_changes_between_members_as_percent_of_their_mean_size": 8.7}}}, {"quantity": "the threshold at 0 K of dissociative ionisation, in eV", "methods_and_checks": ["A threshold is the least energy that an electron has to bring for the parts at rest, with no barrier or resonance calculated, and a negative one means that the step gives out energy. Single points in PySCF, in a triple-zeta basis with diffuse functions (quadruple zeta for CCSD(T)), on ωB97X-D3(BJ) structures, with a shared spin–orbit shift and, unless the value is vertical, zero-point energy. A member may never have been made. Each ion has the lowest form that any start reached. Other isomers weren't searched for, and may lie lower. The check that follows covers only the members that are marked as within it. On 16 measured thresholds of dissociative ionisation (of halomethanes, three hydrides and three carbonyls), ωB97M-V is off by a mean of 0.25 eV (2.1%), which passes the limit of 3% that was set beforehand, as do its trends."], "members": [{"member": "e⁻ + WH2Cl4 → WHCl4⁺ + H + 2 e⁻ (X = H)", "ωB97M-V": 10.19, "PBE0-D3(BJ)": 10.02, "r²SCAN-D4": 9.99, "B2GP-PLYP-D3(BJ)": 9.97, "CCSD(T)": 10.17}, {"member": "e⁻ + WF2Cl4 → WFCl4⁺ + F + 2 e⁻ (X = F)", "ωB97M-V": 12.59, "PBE0-D3(BJ)": 12.47, "r²SCAN-D4": 12.67, "B2GP-PLYP-D3(BJ)": 12.47, "CCSD(T)": 12.55}, {"member": "e⁻ + WCl4(OiPr)2 → WCl4(OiPr)⁺ + OiPr + 2 e⁻ (X = OiPr, isopropoxo)", "ωB97M-V": 10.87, "PBE0-D3(BJ)": 10.7, "r²SCAN-D4": 10.72, "B2GP-PLYP-D3(BJ)": 10.95}], "agreement": {"margin": 0.05, "all methods": {"on_each_member's_sign": {"agree": 3, "disagree": 0}, "on_each_pair's_order": {"agree": 3, "disagree": 0}}, "PBE0-D3(BJ) against ωB97M-V": {"on_each_member's_sign": {"agree": 3, "disagree": 0}, "on_each_pair's_order": {"agree": 3, "disagree": 0}, "mean_difference": -0.153, "mean_absolute_difference_as_percent_of_the_mean_size": 1.4, "mean_absolute_difference_in_changes_between_members_as_percent_of_their_mean_size": 2.1}, "r²SCAN-D4 against ωB97M-V": {"on_each_member's_sign": {"agree": 3, "disagree": 0}, "on_each_pair's_order": {"agree": 3, "disagree": 0}, "mean_difference": -0.09, "mean_absolute_difference_as_percent_of_the_mean_size": 1.3, "mean_absolute_difference_in_changes_between_members_as_percent_of_their_mean_size": 11.7}, "B2GP-PLYP-D3(BJ) against ωB97M-V": {"on_each_member's_sign": {"agree": 3, "disagree": 0}, "on_each_pair's_order": {"agree": 3, "disagree": 0}, "mean_difference": -0.0867, "mean_absolute_difference_as_percent_of_the_mean_size": 1.2, "mean_absolute_difference_in_changes_between_members_as_percent_of_their_mean_size": 12.5}, "CCSD(T) against ωB97M-V": {"on_each_member's_sign": {"agree": 2, "disagree": 0}, "on_each_pair's_order": {"agree": 1, "disagree": 0}, "mean_difference": -0.03, "mean_absolute_difference_as_percent_of_the_mean_size": 0.3, "mean_absolute_difference_in_changes_between_members_as_percent_of_their_mean_size": 0.8}}}, {"quantity": "the threshold at 0 K of dissociative attachment, with the electron on what remains, in eV", "methods_and_checks": ["A threshold is the least energy that an electron has to bring for the parts at rest, with no barrier or resonance calculated, and a negative one means that the step gives out energy. Single points in PySCF, in a triple-zeta basis with diffuse functions (quadruple zeta for CCSD(T)), on ωB97X-D3(BJ) structures, with a shared spin–orbit shift and, unless the value is vertical, zero-point energy. A member may never have been made. Each ion has the lowest form that any start reached. Other isomers weren't searched for, and may lie lower. Thresholds of attachment aren't checked against measurements."], "members": [{"member": "e⁻ + WH2Cl4 → WHCl4⁻ + H (X = H)", "ωB97M-V": -1.36, "PBE0-D3(BJ)": -1.1, "r²SCAN-D4": -0.86, "B2GP-PLYP-D3(BJ)": -1.02, "CCSD(T)": -1.14}, {"member": "e⁻ + WF2Cl4 → WFCl4⁻ + F (X = F)", "note": "CCSD(T) is unsure, since its triples move it by 0.82 eV for this value.", "ωB97M-V": 0.37, "PBE0-D3(BJ)": 0.75, "r²SCAN-D4": 1.38, "B2GP-PLYP-D3(BJ)": 0.89, "CCSD(T)": 0.6}, {"member": "e⁻ + WCl4(OiPr)2 → WCl4(OiPr)⁻ + OiPr (X = OiPr, isopropoxo)", "note": "ωB97M-V lies 0.36 eV outside the other functionals' range for this value, so the main value is unsure. In smaller compounds of transition metals where it did so, CCSD(T) usually lay towards the others.", "ωB97M-V": -0.13, "PBE0-D3(BJ)": 0.23, "r²SCAN-D4": 0.63, "B2GP-PLYP-D3(BJ)": 0.71}], "agreement": {"margin": 0.05, "all methods": {"on_each_member's_sign": {"agree": 2, "disagree": 1}, "on_each_pair's_order": {"agree": 3, "disagree": 0}}, "PBE0-D3(BJ) against ωB97M-V": {"on_each_member's_sign": {"agree": 2, "disagree": 1}, "on_each_pair's_order": {"agree": 3, "disagree": 0}, "mean_difference": 0.333, "mean_absolute_difference_as_percent_of_the_mean_size": 53.8, "mean_absolute_difference_in_changes_between_members_as_percent_of_their_mean_size": 6.9}, "r²SCAN-D4 against ωB97M-V": {"on_each_member's_sign": {"agree": 2, "disagree": 1}, "on_each_pair's_order": {"agree": 3, "disagree": 0}, "mean_difference": 0.757, "mean_absolute_difference_as_percent_of_the_mean_size": 122.0, "mean_absolute_difference_in_changes_between_members_as_percent_of_their_mean_size": 29.5}, "B2GP-PLYP-D3(BJ) against ωB97M-V": {"on_each_member's_sign": {"agree": 2, "disagree": 1}, "on_each_pair's_order": {"agree": 3, "disagree": 0}, "mean_difference": 0.567, "mean_absolute_difference_as_percent_of_the_mean_size": 91.4, "mean_absolute_difference_in_changes_between_members_as_percent_of_their_mean_size": 28.9}, "CCSD(T) against ωB97M-V": {"on_each_member's_sign": {"agree": 2, "disagree": 0}, "on_each_pair's_order": {"agree": 1, "disagree": 0}, "mean_difference": 0.225, "mean_absolute_difference_as_percent_of_the_mean_size": 26.0, "mean_absolute_difference_in_changes_between_members_as_percent_of_their_mean_size": 0.6}}}]}